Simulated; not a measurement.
{"formula": "Ca3UP4", "space_group": "P2/c", "property": "refractive index and optical absorption", "method": {"name": "r²SCAN by independent particles, moved to HSE06's gap, without excitons, local fields, phonons or spin–orbit coupling", "program": "dft", "known_error": "In our tests on 54 crystals with direct gaps over 1.2 eV, it missed the refractive index measured below the gap by 3% on average, while Abbe numbers were about a quarter too high, and absorption near the edge was often only half the measured."}, "notes": ["With an empty 5f shell, the real absorption can begin far under HSE06's gap. UO₃'s begins about 1 eV under it (Wei et al., Chem. Sci. 16, 6744, 2025), and uranyl salts absorb from 2.5 eV (Skrodzki et al., Sci. Rep. 8, 11629, 2018), though our HSE06 gives UO₂F₂ a gap of 5.0 eV. If p, d or f levels of uranium form a band edge, spin–orbit coupling mixes them, which can brighten a weak or forbidden transition, though not one that parity forbids. r²SCAN misplaces the f levels of uranium, so the transitions from or to them are unreliable.", "The onsets share the error of HSE06's gap. In our three tests on gaps that end in an empty f level, HSE06 without spin–orbit coupling lay 0 to 1.1 eV above the measured optical gap.", "Coordinates of k are in the reciprocal axes of the conventional cell.", "The remaining notes are on the crystal's structure and ground state.", "With spin–orbit coupling a gap in r²SCAN is usually too narrow, so it needn't be nearer the real one than the gap without."], "caution": "Some of these results are doubtful; see the notes after them.", "values": {"refractive_index_at_long_wavelengths": 3.26, "electronic_permittivity": 10.6, "refractive_index_at_589_nm": 4.02, "refractive_index_at_589_nm_by_polarisation": {"at 30° from c": 3.28, "at 50° from a": 4.21, "along b": 4.56}, "birefringence_at_long_wavelengths": 0.258, "birefringence_at_589_nm": 1.283, "abbe_number": null, "onset_of_direct_absorption_at_1_per_μm_eV": 1.7, "onset_above_band_gap_eV": 0.17, "onset_of_direct_absorption_at_10_per_μm_eV": 1.78, "direct_absorption_at_589_nm_per_μm": 33, "efficiency_of_an_ideal_solar_cell_0.5_μm_thick_by_direct_absorption_percent": 26.1}, "structure": {"cell": {"a": 7.043, "b": 8.164, "c": 7.063, "beta": 109.92}, "sites": [["Ca", "2e", 0, 0.1189, 0.25], ["Ca", "2e", 0, 0.6266, 0.25], ["Ca", "2f", 0.5, 0.8773, 0.25], ["U", "2f", 0.5, 0.3685, 0.25], ["P", "4g", 0.2619, 0.144, 0.0206], ["P", "4g", 0.2832, 0.3928, 0.4982]], "relaxed_in": "r²SCAN", "starting_structure": "a calculated one from the Alexandria database"}, "ground_state": {"method": "r²SCAN", "program": "dft", "energy_above_hull_meV_per_atom": 57, "magnetic_order": "none"}, "notes_on_the_results": {"notes": ["Every transition is moved up by 0.65 eV, which makes the least direct gap 1.62 eV, as in HSE06. The band gap in HSE06 is 1.53 eV, and without phonons nothing is absorbed between the two.", "The transition across r²SCAN's least direct gap, at a point near k = (0.33, 0.5, −0.07), is weak: its Kane energy 2|p|²/m is 0.01 eV, as a mean over polarisations. The first transition at that point whose mean Kane energy is 1 eV or more lies 2.59 eV higher.", "The polarisations' onsets lie close together: their spread, from where one reaches 1 per μm to where all do, is 0.04 eV.", "Up to 9 eV, the mean ε₂, smoothed by 0.1 eV, has peaks of 13 at 2.2 eV and 7.1 at 7.0 eV.", "Light of 589 nm lies above the direct gap, so the index there is the real part of a complex one, which we haven't tested and which can change fast with the wavelength. The mean index doesn't rise from 656 nm to 486, where it is 4.67 and 3.25, so it has no Abbe number.", "Sunlight (AM1.5G) offers 28.0 mA/cm² above the band gap of 1.53 eV, of which a film 500 nm thick on a mirror, with no reflection at its front, absorbs 23.1 by direct transitions. With only the radiative loss of a perfect absorber with that gap, a film's efficiency would be 26.1%.", "Spin–orbit coupling, which is left out, narrows the least direct gap by 0.48 eV, and may move the onsets by as much. A solar cell's efficiency could be far from this one.", "The remaining notes are on the crystal's structure and ground state.", "At its size, the gap in r²SCAN is typically 20 to 40% too narrow, by our tests, and can be under half the real one."]}, "run_times": {"this_property": ["HSE06 single point with band energies (16 atoms, 40 k-points, bands at 9 k-points): 6.0 min on 16 vCPUs (Intel Xeon).", "r²SCAN single point with independent-particle optics (16 atoms, 90 k-points, 189 bands, k·p interpolation between the k-points): 5.7 min on 4 vCPUs (Intel Xeon).", "r²SCAN single point with independent-particle optics (16 atoms, 90 k-points, 1 k-point for the optics, 78 empty bands): 31 s on 16 vCPUs (Intel Xeon).", "Together these used 2.1 vCPU-hours."]}}